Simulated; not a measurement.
{"formula": "NbAl", "space_group": "P2_1/m", "property": "relaxed structure and formation energy", "method": {"name": "r²SCAN", "program": "dft", "known_error": "On alloys and other crystals with few anions or none in our tests, it missed measured formation enthalpies by 0.05 eV per atom and volumes by 1.5% on average. Its competing phases and elements may have used any of our builds. Put on one zero, their energies agreed within 0.13 meV per atom in nine of ten, but about one magnetic run in fifty ended in another state."}, "notes": ["A learned potential took the relaxation's first steps, and DFT finished it. No distortion of lower symmetry was looked for, except any that an order of spins or orbitals brings, so the crystal may be unstable against one.", "The hull is built from a list of measured and predicted phases of these elements, in the same method. Most of those were relaxed by a learned potential and then loosely by DFT, which in a few left the potential's cell as it was.", "In our tests the cohesive energies of 22 transition metals missed by 0.4 eV per atom on average, and a compound carries its elements' errors in proportion.", "The states at the Fermi level are averaged over about 0.1 eV.", "The formation energy is relative to bcc Nb and fcc Al."], "structure": {"cell": {"a": 2.905, "b": 4.555, "c": 5.084, "beta": 96.22}, "sites": [["Nb", "2e", 0.082, 0.25, 0.3468], ["Al", "2e", 0.5048, 0.25, 0.8488]], "relaxed_in": "r²SCAN", "before_relaxation": {"source": "a calculated one from the Alexandria database", "space_group": "P2_1/m", "cell": {"a": 2.914, "b": 4.58, "c": 5.097, "beta": 96.24}, "sites": [["Nb", "2e", 0.0824, 0.25, 0.3466], ["Al", "2e", 0.5043, 0.25, 0.849]]}}, "values": {"formation_energy_eV_per_atom": -0.345, "energy_above_hull_meV_per_atom": 56, "cohesive_energy_eV_per_atom": 5.36, "band_gap_eV": 0.0, "states_at_fermi_level_per_eV_per_atom": 0.5, "unenhanced_sommerfeld_coefficient_mJ_per_K2_per_mol_of_atoms": 1.18, "density_g_per_cm3": 5.95, "volume_Å3_per_atom": 16.72, "magnetic_order": "none", "dimensions_of_bonding": 3, "is_polar": false, "nearest_neighbours_Å": {"Nb–Al": 2.71}, "neighbours": {"Nb": "8 Al at 2.71 to 3.20 Å and 6 Nb (2 at 2.83, 2 at 2.91 and 2 at 3.56 Å)", "Al": "8 Nb at 2.71 to 3.20 Å and 4 Al (2 at 2.75 and 2 at 2.91 Å) [anticuboctahedron]"}, "lowest_mixture_of_other_formulas": [{"formula": "Nb2Al", "space_group": "P4_2/mnm", "share_of_atoms": 0.6, "formation_energy_eV_per_atom": -0.349, "structure_is_from": "the Materials Project"}, {"formula": "NbAl3", "space_group": "I4/mmm", "share_of_atoms": 0.4, "formation_energy_eV_per_atom": -0.481, "structure_is_from": "the Materials Project"}], "energy_above_that_mixture_meV_per_atom": 56}, "notes_on_the_results": {"notes": ["Another structure of this formula, one built by analogy with a form of VAl, in space group Cmmm, lies 7 meV per atom below the crystal. That structure has a formation energy of −0.352 eV per atom and 16.7 Å³ per atom, and is listed with 2 atoms in its primitive cell. On its own mesh of k-points, that structure's gap is zero in r²SCAN.", "No lower state came from starting with parallel spins."]}, "run_times": {"relaxation_and_ground_state": ["The learned potential PET-MAD, first guess at the structure, which DFT may not use (4 atoms): 15 s on 4 vCPUs (AMD EPYC).", "r²SCAN single point, 4 runs (4 atoms): from 6 s (450 k-points, light settings) to 10 s (450 k-points, spin-polarised, light settings) on 4 vCPUs (Intel Xeon), summing to 34 s.", "r²SCAN relaxation (4 atoms, 528 k-points, 7 steps): 22 s on 4 vCPUs (Intel Xeon).", "r²SCAN relaxation (4 atoms, 3,200 k-points, 8 steps): 26 s on 16 vCPUs (Intel Xeon).", "r²SCAN single point with band energies (4 atoms, 660 k-points, bands at 891 k-points): 7 s on 16 vCPUs (Intel Xeon).", "Together these used 14 vCPU-minutes."]}}